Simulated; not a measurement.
{"formula": "BeCdSi2P4", "space_group": "I-4", "property": "piezoelectric response", "method": {"name": "r²SCAN, from the Berry phases and stresses of strained cells, the Born charges and the vibrations at Γ, at 0 K", "program": "dft", "known_error": "In our tests of r²SCAN on three crystals like wurtzite, d₃₃ was 2 to 20% from the measured one, and a soft crystal's coefficients, or those whose electrons' and atoms' parts largely cancel, can be much further off."}, "notes": ["The coefficients are the independent ones of one domain, in Voigt's notation, with x along a and y in the plane of a and b. e is for a held strain, and d for a free crystal.", "The remaining notes are on the crystal's structure and ground state.", "The gap in r²SCAN is typically 20 to 30% too narrow, by our tests."], "caution": "Some of these results are doubtful; see the notes after them.", "values": {"largest_longitudinal_e_C_per_m2": 0.07, "largest_longitudinal_d_pC_per_N": 0.5, "largest_shear_d_pC_per_N": 1.4, "size_of_hydrostatic_d_pC_per_N": 0.0, "largest_longitudinal_g_mV_m_per_N": 5.3, "largest_thickness_coupling_k2_percent": 0.0, "largest_shear_thickness_coupling_k2_percent": 0.1, "largest_clamped_film_e31f_C_per_m2": 0.09, "largest_harvesting_figure_GPa": 0.1, "e_C_per_m2": {"e14": 0.05, "e15": -0.03, "e31": 0.02, "e36": 0.09}, "d_pC_per_N": {"d14": 0.7, "d15": -0.4, "d31": 0.2, "d36": 1.3}, "elastic_constants_GPa": {"C11": 142, "C12": 60.2, "C13": 65.6, "C33": 144, "C44": 70.7, "C66": 68.6, "C16": 1.1}}, "structure": {"cell": {"a": 5.376, "c": 10.466}, "sites": [["Be", "2a", 0, 0, 0], ["Cd", "2c", 0, 0.5, 0.25], ["Si", "2b", 0, 0, 0.5], ["Si", "2d", 0, 0.5, 0.75], ["P", "8g", 0.2257, 0.2668, 0.8856]], "relaxed_in": "r²SCAN", "starting_structure": "a calculated one from the Open Quantum Materials Database"}, "ground_state": {"method": "r²SCAN", "program": "dft", "energy_above_hull_meV_per_atom": 48, "magnetic_order": "none"}, "notes_on_the_results": {"notes": ["The longitudinal e is largest in size along (x, y, z) = (0.52, 0.63, 0.58), at +0.07 C/m². Of that, +0.75 comes from the electrons with the atoms held, and −0.68 from the atoms' shifts.", "A plate's most nearly longitudinal thickness vibration has a coupling k² of under 0.1%, however the plate is cut. A shear thickness vibration's k² is up to 0.1%, with the normal along (x, y, z) = (−0.05, 0.71, 0.70). Its motion is along (x, y, z) = (1.00, 0.04, 0.05), with an e of 0.07 C/m² in size and a stiffness at zero field of 69.3 GPa. The static permittivity along that normal is 11.2.", "In a film that its substrate holds in the plane, the transverse coefficient e₃₁,f, which is the charge on its faces for a stretch in the plane, is up to 0.09 C/m² in size, with the film's normal along c. With that normal, e₃₁,f is −0.09 C/m² for a stretch along (x, y, z) = (−0.63, 0.78, 0.00), against +0.09 for one across that. Of the −0.09, −0.70 comes from the electrons with the atoms held, and +0.61 from the atoms' shifts. The harvesting figure e₃₁,f²/ε is up to 0.1 GPa, with the normal along c, where the film's relative permittivity is 11.3.", "In size, the largest longitudinal d is 0.5 pC/N, along (x, y, z) = (0.54, 0.62, 0.58). The largest voltage coefficient g of a plate with electrodes on its faces, which is d over the free crystal's permittivity, both along its normal, is 5.3 mV m/N, along (x, y, z) = (0.54, 0.62, 0.58). The largest shear coefficient of any cut is 1.4 pC/N in size, with the field along c, and the shear in the plane normal to the field. The crystal isn't polar, so an equal pressure on all sides gives no polarisation.", "No total e here reaches 0.1 C/m², and two programs' values can differ by 0.02 C/m², so e and the figures that follow from it are rough."]}, "run_times": {"this_property": ["r²SCAN DFPT Γ-point phonons, permittivity and Born charges with their ground state (8 atoms, 5×5×5 k-mesh, further k-points of its own for the field's response): 25 s on 16 vCPUs (AMD EPYC).", "r²SCAN single point with Berry-phase polarisation, 5 runs (8 atoms, 6×6×6 k-mesh): 18 to 42 s each on 4 vCPUs (AMD EPYC), summing to 2.5 min.", "Together these used 17 vCPU-minutes."]}}